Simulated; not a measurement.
{"formula": "K6IBr3Cl2", "space_group": "C2/m", "property": "orbital make-up of the electronic states", "method": {"name": "r²SCAN+rVV10, with Löwdin's projections of the states", "program": "our DFT code", "known_error": "In our tests on 61 crystals, our DFT code and VASP agreed within 0.05 eV on a centre and 1 point on a share nine times in ten, but another choice of orbitals often changes a share by 10 to 60% of itself, and typically moves a centre by 0.1 eV, or by 0.3 for an early metal's d and 0.7 for a metal's p."}, "notes": ["Our DFT code projects the states on free atoms' orbitals, made orthogonal by Löwdin's method, and our own script averages over energy, so counts and shares are approximate.", "A shell's centre is the mean energy of the middle 80% of its filled states, over all its element's atoms, and its marks are the means around their 10% and 90% points. Its count includes its share of the bonds, so a formally empty shell has one too.", "Energies are from the valence-band top, and states are counted down to −17 eV. A shell may have gaps between its marks, so its centre is a mean and needn't be a level. Weight in a distant band can pull a mark far out, and the centre too.", "The shares of the highest filled and the lowest empty state are means over any states that are degenerate with them. Those within 0.3 eV can differ, since a flatter band nearby can outweigh that state.", "These states are calculated without spin–orbit coupling, which would split Br 4p and I 5p.", "The remaining notes are on the crystal's structure and ground state.", "The gap of a halide in r²SCAN+rVV10 is typically 25 to 35% too narrow, by our tests.", "With spin–orbit coupling a gap in r²SCAN+rVV10 is usually too narrow, so it needn't be nearer the real one than the gap without."], "caution": "Some of these results are doubtful; see the notes after them.", "values": {"filled_shells": {"K 3p": {"electrons_per_atom": 6.0, "centre_eV": -11.77, "lower_mark_eV": -11.9, "upper_mark_eV": -11.6}, "I 5p": {"electrons_per_atom": 5.7, "centre_eV": -0.33, "lower_mark_eV": -1.0, "upper_mark_eV": -0.1}, "Br 4p": {"electrons_per_atom": 5.8, "centre_eV": -0.8, "lower_mark_eV": -1.3, "upper_mark_eV": -0.5}, "Cl 3p": {"electrons_per_atom": 5.8, "centre_eV": -1.24, "lower_mark_eV": -1.5, "upper_mark_eV": -0.9}}, "shares_within_0.3_eV_of_the_valence_band_top_percent": {"I 5p": 74, "Br 4p": 21, "Cl 3p": 3, "the rest": 2}, "shares_within_0.3_eV_of_the_conduction_band_bottom_percent": {"Br 4p": 1, "I 5p": 1, "Cl 3p": 1, "the rest": 98}, "shares_of_the_highest_filled_state_percent": {"I 5p": 69, "Br 4p": 29, "Cl 3p": 1, "the rest": 1}, "shares_of_the_lowest_empty_state_percent": {"the rest": 100}}, "structure": {"cell": {"a": 7.997, "b": 13.841, "c": 7.993, "beta": 109.59}, "sites": [["K", "4i", 0.2708, 0, 0.7542], ["K", "8j", 0.2406, 0.3233, 0.7523], ["I", "2a", 0, 0, 0], ["Br", "2d", 0, 0.5, 0.5], ["Br", "4h", 0, 0.161, 0.5], ["Cl", "4g", 0, 0.3327, 0]], "relaxed_in": "r²SCAN+rVV10", "starting_structure": "a calculated one from the Alexandria database"}, "ground_state": {"method": "r²SCAN+rVV10", "program": "our DFT code", "energy_above_hull_meV_per_atom": 14, "magnetic_order": "none"}, "notes_on_the_results": {"notes": ["The highest energy at which K 3p holds most of the states is −11.52 eV, and the next band begins 1.15 eV above that.", "The rest of the states lies in shells that aren't named, such as most elements' outer s, or in no orbital, as between the atoms. At the conduction-band bottom it is so large that the named shells are a poor description. Most metals' empty p shells aren't projected on, so their neighbours' counts and shares take in part of that weight."]}, "run_times": {"this_property": ["Our DFT code, r²SCAN+rVV10 single point with density of states (12 atoms, 4×4×4 k-mesh, 648-point k-mesh for the density of states): 69 s on 16 vCPUs (Intel Xeon)."]}}